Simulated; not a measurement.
{"formula": "UPdSb2", "space_group": "P4/nmm", "property": "Mössbauer parameters", "of": {"nucleus": "121Sb"}, "method": {"name": "r²SCAN", "program": "dft", "known_error": "In our tests its isomer shifts missed 16 measured ones by 0.5 mm/s on average, and its quadrupole couplings missed 83 measured ones of various elements, three of them Sb's, by 10% in the median."}, "notes": ["The parameters are for atoms at rest. Velocities are for the γ ray of 37.13 keV. The coupling is eQVzz, for the ground level's tabulated quadrupole moment Q of −543 mb (Stone, IAEA, INDC(NDS)-0833, 2021). A site's number counts its element's sites in the structure's order.", "The hyperfine field rests on the calculated magnetic order, leaves out its orbital and dipolar parts, and isn't given as a value. At Sb in Pd₂MnSb it was 15% too large (Phys. Rev. C 13, OSTI 7362589).", "The isomer shift is against InSb, from the density at the nucleus by a straight line that is fitted to the measured shifts of 16 sites. In our tests that line put InSb itself at +0.47 mm/s, and not at zero. How well it ranks similar crystals hasn't been tested.", "Spin–orbit coupling is left out, which can move the gradients at and beside U and Sb. In our tests it moved some heavy elements' by next to nothing, and Bi's in Bi₂Se₃ by over half.", "The gradients are those of the magnetic state, whose order, uneven filling of the orbitals or slight distortion can give a site a gradient or an asymmetry that the structure's symmetry forbids.", "The remaining notes are on the crystal's structure and ground state.", "A partly filled 5f shell has several states in r²SCAN, and a calculation can end in one that is up to 0.1 eV per atom above the lowest, with another gap and another ranking of the magnetic orders. In our tests, r²SCAN's volumes for metals with moments on uranium ran from 4% too small to 7% too large.", "DFT can miss strong correlation in the 5f bands of uranium, so the real states at the Fermi level may be quite different.", "r²SCAN can give a metal moments that are too large, or that the real one lacks, and can choose the wrong order."], "caution": "The crystal's structure or ground state is in some doubt; see the notes after the results.", "values": {"sites": {"Sb1": {"isomer_shift_mm_per_s": -0.96, "quadrupole_coupling_mm_per_s": 14.89, "Vzz_1e21_V_per_m2": -34.0, "asymmetry": 0.04, "Vzz_axis": "along c", "contact_hyperfine_field_T": null}, "Sb2": {"isomer_shift_mm_per_s": 1.22, "quadrupole_coupling_mm_per_s": -6.56, "Vzz_1e21_V_per_m2": 15.0, "asymmetry": 0.16, "Vzz_axis": "along c", "contact_hyperfine_field_T": null}}, "mean_isomer_shift_mm_per_s": 0.13}, "structure": {"origin_choice": 2, "cell": {"a": 4.398, "c": 9.807}, "sites": [["U", "2c", 0.25, 0.25, 0.2477], ["Pd", "2a", 0.75, 0.25, 0], ["Sb", "2b", 0.75, 0.25, 0.5], ["Sb", "2c", 0.25, 0.25, 0.834]], "relaxed_in": "r²SCAN", "starting_structure": "a calculated one from the Materials Project"}, "ground_state": {"method": "r²SCAN", "program": "dft", "energy_above_hull_meV_per_atom": 0, "magnetic_order": "antiferromagnetic"}, "notes_on_the_results": {"notes": ["At Sb1 the calculation gives a contact hyperfine field of size 1.4 T.", "At Sb2 the calculation gives a contact hyperfine field of size 17.2 T.", "By Löwdin's projections, Sb1's valence shell holds 1.61 s and 3.27 p electrons, of which the p orbital along the axis of Vzz holds 1.29 electrons, and the two across it 0.99 each on average; Sb2's valence shell holds 1.47 s and 3.48 p electrons, of which the p orbital along the axis of Vzz holds 1.10 electrons, and the two across it 1.19 each on average. These counts move charge from anions to cations, so they compare only between sites with like neighbours, and to about 0.03 electron. In our tests such counts followed large changes of a gradient, but not always those of about 10%. In a few test crystals an s electron was worth about −19 mm/s of shift, and a p electron +1.", "The remaining notes are on the crystal's structure and ground state.", "The ground state's moments on uranium are the spins alone, without the orbital moments that spin–orbit coupling brings. The real moments on uranium, and their order, may be quite different, and in many such metals they vanish.", "A distortion to a lower symmetry strains the crystal by up to 1.1% and shifts atoms by up to 0.05 Å, which is averaged out in the structure that is given.", "Spin–orbit coupling takes the ground state's density of states at the Fermi level from 0.57 to 0.41 per eV per atom. So large a change may come from a sharp peak, and is then unreliable."]}, "run_times": {"this_property": ["r²SCAN single point with electric field gradients, 2 runs (16 atoms, spin-polarised): 8.1 min (240 k-points) and 15 min (500 k-points) on 16 vCPUs (AMD EPYC).", "r²SCAN single point (16 atoms, 240 k-points, spin-polarised): 6.9 min on 16 vCPUs (AMD EPYC).", "Together these used 7.9 vCPU-hours."]}}